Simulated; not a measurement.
{"material": "amorphous SiO₂/largely crystalline HfO₂ with an oxide layer of 50% Y and 50% Zr", "family": "dipole layers between amorphous silica and largely crystalline hafnia", "design": {"dopant": "Y", "codopant": "Zr", "share": 50}, "added_cations_1e14_per_cm2": {"Y": 3.63, "Zr": 3.63}, "method": "Learned potentials made this structure. NEP89 quenched the two films, and PET-MAD relaxed them, and then, with every mass set to 25 u, melted the middle of the stack at 5000 K, held it at 3200 K for 4.5 ps, cooled it to 1400 K in 9 ps and then to 100 K, and relaxed it. r²SCAN at 500 eV (PAW, Γ point, dipole correction) then relaxed it for up to 12 steps, towards 0.12 eV/Å. Atoms tagged 0 stayed where the potentials put them, and those tagged 2 moved as one body. The undoped stacks' and crystalline oxides' values were calculated beforehand in the DFT code, with the same PAW files. A threshold shift is the vacuum step of a blank, which is the same stack with a layer of HfO₂, less this stack's.", "check_against_measurements": "This method missed its check: for six elements, differences between mean shifts were 0.32 V off, where 0.25 was allowed and predicting no change gives 0.44. That supports a large change's direction, and not its size. The other quantities are unchecked. Measured with Y alone, in other stacks: −0.14 V for 0.1 nm of its oxide, and −0.22 V for 0.7 nm (Zheng et al., IEEE Transactions on Electron Devices, 2022). No measured shift was compared for Zr.", "limits": "There is no silicon channel, gate metal or fixed charge, and the layer was put at the interface by hand. The potentials have no explicit long-range electrostatics. PET-MAD's energies favour large dipoles more than r²SCAN's do, so it probably exaggerates differences between layers. The slab's free faces can set its gap. The melt's height is fixed by an assumed volume for each oxide, which the added thickness mostly repeats.", "note": "This is one small glass. Its step scatters from glass to glass by 0.6 to 1.2 V, depending on the layer, so only the mean of many is a prediction. A state's shares are as the DFT code divides it among the atoms, and another division would give other shares.", "zero_of_the_shifts": "The blank only adds HfO₂ to HfO₂, which should shift nothing, yet its vacuum step lies 0.26 ± 0.05 V from that of the stack with no layer, for an unknown cause. So the zero of these shifts is unsure by about that much, and those from the blank were mostly more negative than the measured ones.", "threshold_shift_of_all_cells_V": {"mean": -0.286, "standard_error": 0.068, "cells": 128, "mean_from_the_stack_with_no_layer": -0.021}, "r2SCAN": {"vacuum_step_hafnia_less_silica_eV": -1.081, "slab_gap_eV": 4.407, "highest_filled_state_shares": {"Si": 0.0, "O": 0.95, "Hf": 0.04, "Zr": 0.0, "Y": 0.0}, "lowest_empty_state_shares": {"Si": 0.0, "O": 0.41, "Hf": 0.5, "Zr": 0.03, "Y": 0.05}, "threshold_shift_V": -0.76, "largest_force_left_eV_per_angstrom": 0.1, "dopants": {"Y": {"effective_coordination_number": 5.66, "oxygen_bond_angstrom": 2.299, "share_of_its_oxygens_on_Si": 0.25, "share_of_its_oxygens_on_Hf": 0.7}, "Zr": {"effective_coordination_number": 4.99, "oxygen_bond_angstrom": 2.056, "share_of_its_oxygens_on_Si": 0.33, "share_of_its_oxygens_on_Hf": 0.61}}, "Si_O_Si_bridges": 44, "oxygens_on_one_Si": 8, "O_O_bonds": 0}, "structure_from_the_learned_potentials": {"cell_angstrom": [10.5, 10.5, 29.0], "elements": "Si O O O O Si Si O O O Si O Si O O Si Si O Si Si O O O O O O O Si O O Si O O O O O O O Si O Si Si O O Si O Si O O O O Si O O O O Si O O O Si O O Si O O Si O O Si Si Si O O O O Hf O O Hf Hf O O O O O Hf O O O O O Hf O O O Hf O O O O O O Hf O O Hf Hf Hf O O O O O Hf O O Hf Hf Hf O O Hf O O Hf O O O O Hf Hf O O Hf O Hf O Hf Hf O Hf Hf O Zr Y O O O Y O O O O Zr O O O Zr O Zr O O Y O Y", "tags": "1111101001001000110101010100110100111100100110101001001000011110010110111121112112111211121211222122111121221212211111122222212121221122221222221111111111111111111111", "positions_angstrom": [[10.081, 2.468, 12.006], [5.76, 1.974, 15.09], [3.135, 8.582, 10.777], [6.174, 3.581, 12.992], [7.441, 3.602, 10.61], [1.683, 9.349, 5.765], [9.072, 6.997, 9.46], [3.358, 4.165, 8.361], [4.925, 0.256, 5.523], [7.901, 8.034, 10.013], [9.61, 0.079, 5.95], [5.833, 0.377, 7.99], [3.614, 1.785, 11.206], [0.012, 7.313, 8.642], [5.95, 8.423, 5.193], [5.747, 9.278, 8.259], [8.166, 2.3, 9.875], [3.098, 3.256, 11.642], [7.364, 8.308, 6.037], [6.49, 0.65, 11.774], [2.105, 6.207, 7.608], [0.611, 3.718, 12.155], [8.967, 1.576, 5.771], [1.365, 2.077, 15.135], [4.511, 8.769, 7.314], [5.377, 8.697, 9.654], [7.072, 8.589, 7.621], [4.584, 9.181, 5.72], [9.971, 6.812, 13.609], [2.652, 0.565, 11.746], [1.116, 0.447, 8.07], [5.076, 1.442, 11.768], [8.209, 4.13, 6.462], [3.106, 8.949, 5.042], [7.907, 5.401, 12.606], [2.312, 5.7, 12.454], [7.346, 1.027, 10.446], [6.224, 9.583, 11.727], [8.014, 2.541, 6.694], [8.266, 6.064, 8.362], [5.523, 3.475, 14.466], [0.682, 6.831, 7.237], [0.907, 7.991, 6.158], [7.923, 7.893, 12.533], [6.879, 8.179, 11.325], [1.533, 2.036, 8.055], [8.924, 6.631, 12.405], [8.243, 2.182, 8.265], [1.654, 4.976, 10.065], [2.145, 10.183, 7.077], [6.48, 2.259, 6.286], [1.986, 9.711, 11.043], [10.131, 0.107, 7.507], [10.202, 5.732, 6.581], [0.058, 1.092, 12.574], [7.892, 6.78, 5.868], [8.597, 5.654, 6.812], [3.987, 2.076, 7.095], [8.492, 9.428, 5.63], [9.596, 6.428, 10.914], [1.94, 4.408, 11.574], [3.85, 6.399, 9.577], [9.69, 2.322, 10.419], [5.31, 1.259, 6.727], [0.48, 10.253, 5.071], [3.608, 1.787, 9.6], [3.064, 2.584, 8.293], [1.316, 10.241, 9.612], [5.56, 7.155, 11.449], [2.675, 5.5, 8.928], [4.385, 7.651, 10.413], [7.55, 3.896, 12.222], [3.213, 10.312, 15.559], [8.736, 3.239, 18.98], [1.965, 9.35, 22.144], [8.576, 2.56, 16.175], [6.939, 8.626, 17.208], [1.121, 5.653, 15.172], [8.963, 9.35, 22.143], [2.92, 8.502, 16.308], [1.962, 6.952, 19.769], [3.715, 9.024, 23.957], [3.452, 5.23, 16.706], [3.393, 7.335, 14.733], [7.207, 0.656, 20.203], [1.96, 1.377, 21.943], [0.11, 4.271, 18.851], [4.039, 5.242, 20.273], [0.485, 2.611, 19.888], [5.464, 4.098, 22.143], [1.059, 8.483, 15.245], [8.965, 4.102, 22.146], [5.442, 6.72, 19.824], [4.918, 8.164, 16.866], [3.713, 1.331, 23.897], [0.213, 6.583, 23.907], [3.715, 10.463, 22.426], [6.861, 10.252, 16.068], [7.214, 6.582, 23.902], [1.965, 4.102, 22.141], [1.72, 8.164, 17.937], [9.204, 5.708, 18.001], [0.185, 0.086, 20.274], [5.292, 1.367, 19.756], [0.216, 3.772, 23.956], [3.752, 7.765, 19.746], [5.464, 7.877, 23.533], [0.213, 10.465, 22.427], [9.045, 1.496, 19.843], [7.212, 3.772, 23.958], [5.756, 2.968, 18.543], [0.213, 9.025, 23.956], [8.962, 1.378, 21.946], [1.962, 5.216, 18.793], [3.968, 4.234, 18.444], [7.274, 5.581, 20.319], [9.36, 0.603, 18.079], [10.445, 1.744, 16.612], [8.823, 6.8, 19.766], [8.963, 7.878, 23.533], [8.965, 6.629, 21.949], [3.715, 6.582, 23.905], [5.463, 2.626, 23.532], [5.461, 1.377, 21.946], [0.213, 1.332, 23.899], [2.03, 1.272, 19.799], [7.212, 9.023, 23.957], [7.09, 7.936, 19.176], [5.462, 6.625, 21.949], [0.669, 3.598, 17.051], [8.964, 2.626, 23.532], [1.963, 7.879, 23.536], [7.305, 0.862, 13.126], [10.49, 5.547, 20.378], [0.214, 5.217, 22.434], [5.465, 9.348, 22.141], [3.715, 5.215, 22.431], [7.214, 1.331, 23.903], [0.136, 9.464, 18.461], [7.214, 5.214, 22.431], [1.962, 6.629, 21.952], [1.964, 2.627, 23.529], [7.215, 10.465, 22.429], [3.714, 3.773, 23.956], [1.6, 7.063, 13.708], [7.344, 4.129, 17.568], [9.163, 8.487, 17.466], [1.263, 8.988, 12.342], [5.593, 5.607, 18.085], [5.142, 6.248, 15.748], [1.426, 0.561, 17.922], [6.339, 4.425, 15.514], [3.472, 2.679, 16.939], [9.774, 0.348, 15.26], [7.871, 1.044, 14.982], [5.111, 0.263, 18.106], [3.479, 2.608, 19.645], [0.069, 7.981, 19.86], [2.249, 3.97, 15.591], [7.382, 7.123, 16.027], [4.506, 1.078, 16.452], [8.757, 2.99, 12.826], [3.972, 3.91, 14.414], [1.155, 0.1, 14.036], [3.668, 0.167, 20.354], [9.708, 6.962, 15.964]]}, "structure_after_r2SCAN": {"cell_angstrom": [10.5, 10.5, 29.0], "elements": "Si O O O O Si Si O O O Si O Si O O Si Si O Si Si O O O O O O O Si O O Si O O O O O O O Si O Si Si O O Si O Si O O O O Si O O O O Si O O O Si O O Si O O Si O O Si Si Si O O O O Hf O O Hf Hf O O O O O Hf O O O O O Hf O O O Hf O O O O O O Hf O O Hf Hf Hf O O O O O Hf O O Hf Hf Hf O O Hf O O Hf O O O O Hf Hf O O Hf O Hf O Hf Hf O Hf Hf O Zr Y O O O Y O O O O Zr O O O Zr O Zr O O Y O Y", "tags": "1111101001001000110101010100110100111100100110101001001000011110010110111121112112111211121211222122111121221212211111122222212121221122221222221111111111111111111111", "positions_angstrom": [[10.13, 2.574, 11.953], [5.871, 2.301, 15.016], [3.144, 8.614, 10.767], [6.22, 3.774, 12.866], [7.545, 3.776, 10.547], [1.683, 9.349, 5.765], [9.07, 7.017, 9.447], [3.358, 4.165, 8.361], [4.925, 0.256, 5.523], [7.896, 8.055, 9.978], [9.61, 0.079, 5.95], [5.833, 0.377, 7.99], [3.652, 1.863, 11.204], [0.012, 7.313, 8.642], [5.95, 8.423, 5.193], [5.747, 9.278, 8.259], [8.219, 2.422, 9.859], [3.079, 3.314, 11.635], [7.364, 8.308, 6.037], [6.523, 0.738, 11.773], [2.105, 6.207, 7.608], [0.604, 3.855, 12.182], [8.967, 1.576, 5.771], [1.458, 2.392, 15.01], [4.511, 8.769, 7.314], [5.387, 8.664, 9.639], [7.072, 8.589, 7.621], [4.584, 9.181, 5.72], [10.05, 7.077, 13.558], [2.732, 0.611, 11.74], [1.116, 0.447, 8.07], [5.12, 1.559, 11.769], [8.209, 4.13, 6.462], [3.106, 8.949, 5.042], [8.096, 5.468, 12.668], [2.345, 5.807, 12.44], [7.41, 1.18, 10.492], [6.242, 9.68, 11.615], [8.014, 2.541, 6.694], [8.266, 6.064, 8.362], [5.592, 3.774, 14.355], [0.682, 6.831, 7.237], [0.907, 7.991, 6.158], [7.908, 7.973, 12.493], [6.872, 8.245, 11.277], [1.533, 2.036, 8.055], [8.99, 6.775, 12.398], [8.243, 2.182, 8.265], [1.645, 5.01, 10.065], [2.145, 10.183, 7.077], [6.48, 2.259, 6.286], [2.026, 9.78, 11.032], [10.131, 0.107, 7.507], [10.202, 5.732, 6.581], [0.144, 1.189, 12.454], [7.892, 6.78, 5.868], [8.597, 5.654, 6.812], [3.987, 2.076, 7.095], [8.492, 9.428, 5.63], [9.632, 6.524, 10.906], [1.952, 4.501, 11.59], [3.848, 6.401, 9.588], [9.757, 2.476, 10.361], [5.31, 1.259, 6.727], [0.48, 10.253, 5.071], [3.633, 1.818, 9.601], [3.064, 2.584, 8.293], [1.337, 10.281, 9.61], [5.557, 7.213, 11.475], [2.675, 5.5, 8.928], [4.379, 7.656, 10.42], [7.636, 4.028, 12.167], [3.29, 10.62, 15.46], [8.841, 3.642, 18.831], [2.058, 9.792, 22.018], [8.699, 2.944, 16.053], [7.064, 8.965, 17.097], [1.208, 5.968, 15.123], [9.056, 9.792, 22.017], [3.023, 8.817, 16.203], [2.046, 7.36, 19.648], [3.808, 9.466, 23.831], [3.566, 5.579, 16.55], [3.484, 7.656, 14.606], [7.298, 1.086, 20.082], [2.053, 1.819, 21.817], [0.218, 4.675, 18.723], [4.142, 5.651, 20.139], [0.573, 3.034, 19.784], [5.557, 4.54, 22.017], [1.152, 8.767, 15.157], [9.058, 4.544, 22.02], [5.528, 7.127, 19.698], [5.024, 8.537, 16.738], [3.806, 1.773, 23.771], [0.306, 7.025, 23.781], [3.808, 10.905, 22.3], [7.002, 10.643, 16.07], [7.307, 7.024, 23.776], [2.058, 4.544, 22.015], [1.809, 8.554, 17.837], [9.316, 6.095, 17.88], [0.286, 0.506, 20.155], [5.386, 1.79, 19.629], [0.31, 4.214, 23.83], [3.838, 8.174, 19.632], [5.557, 8.32, 23.407], [0.306, 10.907, 22.301], [9.142, 1.916, 19.716], [7.306, 4.214, 23.832], [5.86, 3.368, 18.4], [0.306, 9.468, 23.83], [9.055, 1.82, 21.82], [2.065, 5.642, 18.653], [4.078, 4.646, 18.308], [7.37, 6.002, 20.202], [9.45, 0.991, 17.975], [10.559, 2.111, 16.508], [8.917, 7.207, 19.646], [9.056, 8.32, 23.407], [9.058, 7.071, 21.823], [3.808, 7.024, 23.779], [5.556, 3.068, 23.406], [5.554, 1.819, 21.82], [0.306, 1.774, 23.773], [2.124, 1.698, 19.68], [7.305, 9.465, 23.831], [7.181, 8.337, 19.068], [5.555, 7.067, 21.823], [0.82, 3.934, 16.963], [9.057, 3.069, 23.406], [2.056, 8.321, 23.41], [7.302, 0.879, 13.146], [10.599, 5.965, 20.245], [0.307, 5.659, 22.308], [5.558, 9.79, 22.014], [3.808, 5.658, 22.305], [7.308, 1.773, 23.777], [0.227, 9.861, 18.361], [7.308, 5.656, 22.305], [2.056, 7.071, 21.826], [2.057, 3.069, 23.402], [7.308, 10.907, 22.303], [3.807, 4.215, 23.83], [1.696, 7.302, 13.621], [7.451, 4.516, 17.41], [9.256, 8.86, 17.379], [1.29, 9.104, 12.33], [5.697, 6.009, 17.95], [5.264, 6.623, 15.622], [1.517, 0.956, 17.803], [6.402, 4.771, 15.354], [3.564, 3.036, 16.82], [9.879, 0.678, 15.192], [7.982, 1.378, 14.909], [5.157, 0.665, 18.011], [3.565, 3.032, 19.502], [0.146, 8.406, 19.765], [2.346, 4.277, 15.469], [7.502, 7.462, 15.918], [4.572, 1.424, 16.344], [8.757, 2.996, 12.771], [4.036, 4.159, 14.274], [1.258, 0.344, 14.001], [3.754, 0.604, 20.236], [9.833, 7.311, 15.89]]}, "run_times": ["melt and quench of 2 cells with the learned potential PET-MAD, 64 runs (166 atoms): 2,063 to 6,118 s each on 4 vCPUs (AMD EPYC, Intel Xeon).", "r²SCAN relaxation, 128 runs (166 atoms): 125 to 1,102 s each on 16 vCPUs (AMD EPYC, Intel Xeon).", "HSE06 single point, 4 runs (166 atoms): 423 to 1,475 s each on 16 vCPUs (AMD EPYC, Intel Xeon)."]}